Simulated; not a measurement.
{"formula": "HoFeO3", "space_group": "Pnma", "property": "surface energy and band edges", "of": {"face": "(1 2 1)", "termination": "O, with 2 O at 0.12 Å, O at 0.23 Å and O at 0.52 Å beneath it as cut"}, "method": {"name": "r²SCAN+U (U = 2.5 eV on Fe) on a slab, with HSE06 for the band edges that are marked so", "program": "our DFT code", "known_error": "Magnets with a gap are untested, and on ten faces of other crystals ionisation energies were on average 0.8 eV too low in r²SCAN and 0.4 eV off in HSE06, and up to 1.7 and 1.1 too low. No slab in those tests had a U."}, "notes": ["The slab was started in the crystal's magnetic order, and no other was tried at the face.", "The band edges are the crystal's own, and leave out the face's states in the gap.", "The moments are sizes, for each element's outermost atoms, however deep those lie. Each is within a sphere whose radius is about 0.4 of its atom's shortest bond, so a change in that bond at the face changes the value by that alone.", "The cut breaks 14.5 Ho–O (2.26 to 2.70 Å) and 9.7 Fe–O (2.00 to 2.03 Å) bonds per nm², for the two new faces together.", "With a U, the d or f electrons at a face may have several states, and no other was sought.", "The band edges leave out the 4f levels of Ho, which may really lie in the gap and set the ionisation energy or the affinity.", "The slab is bare and stoichiometric. A learned potential (PET-OMat) chose its cut and starting positions, from which r²SCAN+U relaxed it, with its middle held. A reconstruction may have been missed.", "The remaining notes are on the crystal's structure and ground state.", "Ho is calculated as trivalent, with its 4f electrons held in the core, so their moment and levels are left out. Its PAW file is pslibrary's, regenerated with an added f projector that was set by agreement with VASP.", "In our tests on oxides, the gap in r²SCAN with a U missed measured ones by 0.5 eV on average, and was about as often too wide as too narrow.", "r²SCAN+U can choose the wrong magnetic order, or give one to a crystal that really has none."], "values": {"surface_energy_J_per_m2": 1.39, "ionisation_energy_eV": 6.61, "electron_affinity_eV": 3.91, "ionisation_energy_hse06_eV": 7.23, "electron_affinity_hse06_eV": 3.58, "gap_at_face_eV": 2.15, "filled_surface_states_above_valence_top_eV": 0.54, "tensile_surface_stress_averaged_over_directions_N_per_m": 1.4, "outer_atoms_move_out_from_slab_middle_A": {"O": -0.11}, "moment_within_spheres_of_topmost_atoms_μB": {"Fe": 3.75}, "their_moment_within_spheres_in_the_crystal_μB": {"Fe": 3.93}}, "structure": {"cell": {"a": 5.587, "b": 7.601, "c": 5.25}, "sites": [["Ho", "4c", 0.0707, 0.25, 0.4795], ["Fe", "4a", 0, 0, 0], ["O", "4c", 0.4574, 0.25, 0.6166], ["O", "8d", 0.1948, 0.5597, 0.6917]], "relaxed_in": "r²SCAN+U (U = 2.5 eV on Fe)", "starting_structure": "a measured one from the Crystallography Open Database", "slab": {"atoms": 120, "thickness_A": 16.2, "surface_cell": {"a": 7.67, "b": 10.8, "gamma": 92.5}}}, "ground_state": {"method": "r²SCAN+U", "program": "our DFT code", "energy_above_hull_meV_per_atom": 0, "magnetic_order_without_4f_moments": "antiferromagnetic"}, "run_times": {"this_property": ["The learned potential PET-OMat, first guess at the structure, which DFT may not use (20 atoms): 12 s on 4 vCPUs (AMD EPYC).", "The learned potential PET-OMat, screening and relaxations of candidate slabs, 4 runs: from 65 s (at most 96 atoms, 1 face) to 6.8 min (at most 96 atoms, 11 faces) on 16 vCPUs, summing to 13 min.", "Our DFT code, r²SCAN+U relaxation in a fixed cell, 8 runs (spin-polarised, cell with vacuum): from 38 s (40 atoms, 9 k-points, 6 steps) to 3.2 min (120 atoms, 6 k-points, 6 steps) on 16 vCPUs (AMD EPYC), summing to 11 min.", "Our DFT code, r²SCAN+U single point, 12 runs (spin-polarised, cell with vacuum): from 17 s (40 atoms, 6 k-points) to 73 s (120 atoms, 6 k-points) on 16 vCPUs, summing to 8.4 min.", "Our DFT code, r²SCAN+U single point, 3 runs (20 atoms, spin-polarised): from 18 s (60 k-points) to 30 s (54 k-points) on 4 vCPUs, summing to 67 s.", "Our DFT code, r²SCAN+U single point with band energies, 4 runs (spin-polarised, cell with vacuum): from 93 s (60 atoms, 12 k-points, bands at 29 k-points) to 8.0 min (120 atoms, 6 k-points, bands at 17 k-points) on 16 vCPUs, summing to 13 min.", "Our DFT code, r²SCAN+U single point with band energies (20 atoms, 32 k-points, bands at 1 k-point, spin-polarised): 19 s on 4 vCPUs (AMD EPYC).", "Our DFT code, HSE06 single point with band energies (20 atoms, 32 k-points, bands at 1 k-point, spin-polarised): 2.4 min on 16 vCPUs (AMD EPYC).", "Our DFT code, HSE06 single point (80 atoms, 4 k-points, spin-polarised, cell with vacuum): 90 min on 32 vCPUs (Intel Xeon).", "Our DFT code, HSE06 single point, 3 runs (40 atoms, 6 k-points, spin-polarised, cell with vacuum): 22 to 38 min each on 16 vCPUs (AMD EPYC), summing to 85 min.", "Together these used 84 vCPU-hours.", "These runs were for 4 cuts of its faces together."]}}